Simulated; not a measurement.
{"formula": "BaPt2GaSi", "space_group": "P4/nmm", "property": "electric field gradients and quadrupole couplings", "method": {"name": "r²SCAN", "program": "dft", "known_error": "These runs use's own PAW data, which differ from the ground state's."}, "notes": ["The gradients are for atoms at rest. Vzz is the tensor's principal value of largest size. A coupling is the size of eQVzz/h, for the isotope's tabulated quadrupole moment Q (Stone, IAEA, INDC(NDS)-0833, 2021). A site's number counts its element's sites in the structure's order.", "Spin–orbit coupling is left out, which can move the gradients at and beside Pt. In our tests it moved some heavy elements' by next to nothing, and Bi's in Bi₂Se₃ by over half."], "caution": "Some of these results are doubtful; see the notes after them.", "values": {"sites": {"Ba": {"Vzz_1e21_V_per_m2": 3.19, "asymmetry": 0.0, "isotope": "137Ba", "quadrupole_coupling_size_MHz": 18.2, "highest_NQR_line_MHz": 9.11}, "Pt1": {"Vzz_1e21_V_per_m2": 15.3, "asymmetry": 0.0, "Vzz_axis": "along c"}, "Pt2": {"Vzz_1e21_V_per_m2": -17.4, "asymmetry": 0.0, "Vzz_axis": "along c (towards a neighbouring Si)"}, "Ga": {"Vzz_1e21_V_per_m2": -1.47, "asymmetry": 0.0, "isotope": "69Ga", "quadrupole_coupling_size_MHz": 6.09, "highest_NQR_line_MHz": 3.04}, "Si": {"Vzz_1e21_V_per_m2": -0.77, "asymmetry": 0.0}}}, "structure": {"origin_choice": 2, "cell": {"a": 4.439, "c": 10.283}, "sites": [["Ba", "2c", 0.25, 0.25, 0.2507], ["Pt", "2a", 0.75, 0.25, 0], ["Pt", "2c", 0.25, 0.25, 0.6376], ["Ga", "2b", 0.75, 0.25, 0.5], ["Si", "2c", 0.25, 0.25, 0.8872]], "relaxed_in": "r²SCAN", "starting_structure": "a calculated one from the Open Quantum Materials Database"}, "ground_state": {"method": "r²SCAN", "program": "dft", "energy_above_hull_meV_per_atom": 100, "magnetic_order": "none"}, "notes_on_the_results": {"notes": ["By Löwdin's projections in the DFT code, Pt1's d orbitals hold 9.00 electrons, and dxy + dx²−y² − (dxz + dyz)/2 − dz² is −0.07, with z along the axis of Vzz; Pt2's d orbitals hold 9.03 electrons, and dxy + dx²−y² − (dxz + dyz)/2 − dz² is +0.02, with z along the axis of Vzz. These counts move charge from anions to cations, so they compare only between sites with like neighbours, and to about 0.03 electron. A positive imbalance makes Vzz more positive, but uneven p orbitals, which aren't counted, often outweigh it.", "The gradient at Pt1 and Pt2 is what is left of large parts that cancel.", "At Ba, Ga and Si, a coarser mesh of k-points may change the gradient by up to a quarter, or by 0.04 × 10²¹ V/m² where it is small.", "We haven't compared a gradient at Pt1 and Pt2 with measurement, so the known error doesn't cover it."]}, "run_times": {"this_property": ["r²SCAN single point with electric field gradients (10 atoms, 1,960 k-points): 38 s on 4 vCPUs (Intel Xeon).", "r²SCAN single point with electric field gradients on a coarser k-mesh as a check (10 atoms, 968 k-points): 15 s on 4 vCPUs (AMD EPYC).", "r²SCAN single point (10 atoms, 432 k-points): 33 s on 4 vCPUs (AMD EPYC).", "Together these used 5.7 vCPU-minutes."]}}